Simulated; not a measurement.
{"formula": "SrCa2Mg2", "space_group": "P4/mbm", "property": "Bader charges", "method": {"name": "r²SCAN, with Bader's analysis of the density", "program": "our DFT code", "known_error": "In our tests on over 100 crystals, our DFT code's and VASP's mean charges of an element differed by 0.01 e in the median, and by about 0.3 e at most, in perchlorates, where our DFT code's match a calculation with all the electrons."}, "notes": ["A Bader charge is not an oxidation state: in a salt it's usually smaller, and in an alloy it also counts how the atoms share the space.", "Our own script averages the atoms' charges, and gives any maximum of the density on a bond between two like atoms of a non-metal or metalloid to those atoms.", "Electrons between the atoms, as in an electride, count as an atom's unless the density has a maximum there."], "values": {"mean_charges_e": {"Sr": 1.11, "Ca": 1.1, "Mg": -1.66}, "mean_basin_volumes_Å3": {"Sr": 27.9, "Ca": 19.9, "Mg": 54.3}}, "structure": {"cell": {"a": 9.713, "c": 3.738}, "sites": [["Sr", "2a", 0, 0, 0], ["Ca", "4g", 0.1305, 0.6305, 0], ["Mg", "4h", 0.3355, 0.8355, 0.5]], "relaxed_in": "r²SCAN", "starting_structure": "a calculated one from the Alexandria database"}, "ground_state": {"method": "r²SCAN", "program": "our DFT code", "energy_above_hull_meV_per_atom": 68, "magnetic_order": "none"}, "notes_on_the_results": {"notes": ["The remaining notes are on the crystal's structure and ground state.", "Another structure of this formula, one from Alexandria in space group P2_1/m, lies 14 meV per atom below the crystal."]}, "run_times": {"this_property": ["Our DFT code, r²SCAN single point with Bader charges (10 atoms, 252 k-points): 27 s on 4 vCPUs (Intel Xeon)."]}}